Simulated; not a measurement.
{"formula": "Cs2Na3H5", "space_group": "C2/m", "property": "relaxed structure and formation energy", "method": {"name": "r²SCAN", "program": "dft", "known_error": "On compounds other than oxides and halides in our tests, it missed measured formation enthalpies by 0.06 eV per atom and volumes by 1.6% on average. Its competing phases and elements may have used any of our builds. Put on one zero, their energies agreed within 0.13 meV per atom in nine of ten, but about one magnetic run in fifty ended in another state."}, "notes": ["A learned potential took the relaxation's first steps, and DFT finished it. No distortion of lower symmetry was looked for, except any that an order of spins or orbitals brings, so the crystal may be unstable against one.", "The hull is built from a list of measured and predicted phases of these elements, in the same method. Most of those were relaxed by a learned potential and then loosely by DFT, which in a few left the potential's cell as it was.", "The formation energy leaves out zero-point energy, which matters with so much hydrogen.", "A label such as Na1 counts that element's sites, in the structure's order.", "The formation energy is relative to bcc Cs, bcc Na and H₂ molecules.", "Our list of phases has no other structure of this formula, so none was compared.", "The gap in r²SCAN is typically 20 to 30% too narrow, by our tests."], "values": {"formation_energy_eV_per_atom": -0.245, "energy_above_hull_meV_per_atom": 32, "cohesive_energy_eV_per_atom": 1.87, "band_gap_eV": 3.62, "gap_is_direct": true, "least_direct_gap_eV": 3.62, "density_g_per_cm3": 2.62, "volume_Å3_per_atom": 21.53, "magnetic_order": "none", "dimensions_of_bonding": 3, "is_polar": false, "nearest_neighbours_Å": {"Na–H": 2.22, "Cs–H": 3.11}, "neighbours": {"Cs": "7 H at 3.11 to 3.26 Å", "Na1": "6 H (2 at 2.48 and 4 at 2.56 Å) [NaH₆ octahedron, angles 79 to 101°]", "Na2": "4 H (1 at 2.22, 2 at 2.25 and 1 at 2.26 Å) [NaH₄, with angles of 99, 102, 114 and 123°]", "H1": "2 Na at 2.22 Å (180° apart) and 4 Cs at 3.16 Å", "H2": "3 Na (2 at 2.25 and 1 at 2.48 Å) and 2 Cs at 3.26 Å", "H3": "3 Na (1 at 2.26 and 2 at 2.56 Å) and 3 Cs (1 at 3.11 and 2 at 3.21 Å)"}, "shortest_distances_of_other_pairs_Å": {"Na–Na": 3.27, "Cs–Na": 3.67, "Cs–Cs": 3.94}, "lowest_mixture_of_other_formulas": [{"formula": "NaH", "space_group": "Fm-3m", "share_of_atoms": 0.6, "formation_energy_eV_per_atom": -0.288, "structure_is_from": "the Materials Project"}, {"formula": "CsH", "space_group": "Fm-3m", "share_of_atoms": 0.4, "formation_energy_eV_per_atom": -0.26, "structure_is_from": "the Materials Project"}], "energy_above_that_mixture_meV_per_atom": 32}, "structure": {"cell": {"a": 13.589, "b": 3.945, "c": 9.084, "beta": 117.83}, "sites": [["Cs", "4i", 0.1859, 0, 0.7461], ["Na", "2a", 0, 0, 0], ["Na", "4i", 0.4323, 0, 0.6797], ["H", "2d", 0, 0.5, 0.5], ["H", "4i", 0.1388, 0, 0.2983], ["H", "4i", 0.4105, 0, 0.0732]], "relaxed_in": "r²SCAN", "before_relaxation": {"source": "a calculated one from the Alexandria database", "space_group": "C2/m", "cell": {"a": 13.535, "b": 3.952, "c": 9.074, "beta": 118.1}, "sites": [["Cs", "4i", 0.1857, 0, 0.7462], ["Na", "2a", 0, 0, 0], ["Na", "4i", 0.4306, 0, 0.678], ["H", "2d", 0, 0.5, 0.5], ["H", "4i", 0.1407, 0, 0.2991], ["H", "4i", 0.4101, 0, 0.073]]}}, "notes_on_the_results": {"notes": ["Through its 6 H, Na1 shares edges with 6 Na. Through its 4 H, Na2 shares edges with 2 Na, and corners with 3 Na (Na–H–Na 123 to 180°). That count leaves out Cs.", "The relaxed crystal is itself among the listed phases, one from Alexandria.", "No moments survive from a start with parallel spins.", "The band gap is direct, at a point near k = (1, 0.42, −0.5). Here k is in the reciprocal axes of the conventional cell."]}, "run_times": {"relaxation_and_ground_state": ["The learned potential PET-MAD, first guess at the structure, which DFT may not use (10 atoms): 9 s on 4 vCPUs (AMD EPYC).", "r²SCAN single point, 2 runs (10 atoms): 14 s (48 k-points, spin-polarised) and 20 s (200 k-points) on 4 vCPUs (Intel Xeon).", "r²SCAN relaxation (10 atoms, 48 k-points, 5 steps): 19 s on 4 vCPUs (Intel Xeon).", "r²SCAN single point with band energies, 3 runs (10 atoms, 48 k-points): from 7 s (bands at 45 k-points) to 28 s (bands at 90 k-points) on 4 vCPUs (Intel Xeon), summing to 47 s.", "Together these used 7.3 vCPU-minutes."]}}